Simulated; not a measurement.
{"formula": "Ba2LuInSe5", "space_group": "Cmc2_1", "property": "electronic permittivity and Born charges", "method": {"name": "HSE06 perturbation theory, with the ions held, on the structure from r²SCAN+rVV10", "program": "dft", "known_error": "In our tests of HSE06 on 19 crystals without moments, the electronic permittivity was typically 2% from the measured one, and at worst 35% too low."}, "notes": ["The indices and the reflectance, at normal incidence, hold well below the gap and above the vibrations, and the polarisability is by Clausius and Mossotti's relation. A single permittivity is a mean over directions, and the single index and the reflectance follow from the mean electronic permittivity. The principal indices are listed lowest first, and the birefringence is their spread.", "Tensors have x along a and y in the plane of a and b, and a Born tensor is that of the atom at its site's listed position, with a row for each direction of the field. An element's sites are numbered in the structure's order.", "The structure's stability wasn't tested in HSE06.", "The remaining notes are on the crystal's structure and ground state.", "The gap in r²SCAN+rVV10 is typically 20 to 30% too narrow, by our tests."], "caution": "Some of these results are doubtful; see the notes after them.", "values": {"electronic_permittivity": 5.9, "refractive_index": 2.43, "principal_refractive_indices": [2.391, 2.42, 2.474], "birefringence": 0.083, "reflectance_below_the_gap": 0.174, "electronic_polarisability_Å3_per_formula_unit": 39.0, "electronic_permittivity_tensor": [[6.12, 0, 0], [0, 5.72, 0], [0, 0, 5.86]], "born_charges_e": [{"site": "Ba1", "mean": 2.68, "tensor": [[2.46, 0, 0], [0, 2.68, 0.41], [0, 0.35, 2.89]]}, {"site": "Ba2", "mean": 2.78, "tensor": [[2.65, 0, 0], [0, 2.76, -0.41], [0, -0.01, 2.94]]}, {"site": "Lu", "mean": 3.39, "tensor": [[4.27, 0, 0], [0, 3.37, -0.18], [0, -0.21, 2.52]]}, {"site": "In", "mean": 2.73, "tensor": [[2.98, 0, 0], [0, 2.79, 0.18], [0, 0.27, 2.42]]}, {"site": "Se1", "mean": -2.07, "tensor": [[-2.65, 0, 0], [0, -2.0, -0.08], [0, 0.1, -1.56]]}, {"site": "Se2", "mean": -2.54, "tensor": [[-3.23, 0, 0], [0, -1.82, 0], [0, 0.03, -2.57]]}, {"site": "Se3", "mean": -2.4, "tensor": [[-2.53, 0, 0], [0, -2.5, 0.04], [0, -0.08, -2.18]]}, {"site": "Se4", "mean": -2.47, "tensor": [[-2.11, 0, 0], [0, -2.88, -0.03], [0, -0.09, -2.43]]}, {"site": "Se5", "mean": -2.1, "tensor": [[-1.85, 0, 0], [0, -2.41, 0.07], [0, 0.04, -2.04]]}]}, "structure": {"cell": {"a": 4.232, "b": 18.725, "c": 13.304}, "sites": [["Ba", "4a", 0, 0.1179, 0], ["Ba", "4a", 0, 0.1337, 0.3692], ["Lu", "4a", 0, 0.211, 0.664], ["In", "4a", 0, 0.4477, 0.2447], ["Se", "4a", 0, 0.052, 0.6304], ["Se", "4a", 0, 0.291, 0.0274], ["Se", "4a", 0, 0.3116, 0.31], ["Se", "4a", 0, 0.3547, 0.6816], ["Se", "4a", 0, 0.4949, 0.9159]], "relaxed_in": "r²SCAN+rVV10", "starting_structure": "a calculated one from the Open Quantum Materials Database"}, "ground_state": {"method": "r²SCAN+rVV10", "program": "dft", "energy_above_hull_meV_per_atom": 0, "magnetic_order": "none"}, "notes_on_the_results": {"notes": ["Those differ slightly, which adds to the error of any difference between the runs, and can by itself fail a check.", "The field's k-mesh was a little too coarse. So HSE06's response is corrected by two thirds of the change that r²SCAN shows from that mesh to a converged one, since HSE06's electronic permittivity changed by about that share in our tests. Uncorrected, the mean electronic permittivity is 5.72."]}, "run_times": {"this_property": ["HSE06 single point (18 atoms, 10 k-points): 53 s on 16 vCPUs (Intel Xeon).", "HSE06 DFPT permittivity and Born charges with their ground state (18 atoms, 10 k-points): 10 min on 32 vCPUs (AMD EPYC).", "r²SCAN DFPT permittivity and Born charges with their ground state (18 atoms, 10 k-points): 4.1 min on 16 vCPUs (Intel Xeon).", "r²SCAN DFPT permittivity and Born charges with their ground state (18 atoms, 40 k-points, further k-points of its own for the field's response): 2.2 min on 16 vCPUs (Intel Xeon).", "Together these used 7.3 vCPU-hours."]}}